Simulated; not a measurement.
{"material": "amorphous Zr₅₄Hf₄₆ oxynitride with 42% N", "family": "amorphous high-κ oxides", "design": {"base": "Hf", "second": "Zr", "second_percent": 54, "third": null, "third_percent": 0, "fourth": null, "fourth_percent": 0, "nitrogen": 42}, "nominal_atomic_percent": {"Hf": 17.34, "N": 26.17, "O": 36.14, "Zr": 20.36}, "method": "One cell of this glass, which learned potentials quenched from the melt and DFT then relaxed. One cell's values scatter about the glass's. Springs kept the hot anions from pairing. So fast a quench leaves more disorder than a real glass has, and the composition may really crystallise or unmix. VASP then calculated the cells in r²SCAN+rVV10 at one k-point, without spin. A cell counts as relaxed if no force is over 0.15 eV/Å. A learned potential proposes how the ions follow a strain or a field, and directions in which it slides are pinned. That can leave one cell's modulus a fifth too high. The moduli are Voigt's averages, an upper bound. Neighbours are counted within 1.32 times the cation's usual distance to its three nearest anions, and their means are over the cations. The mean bond length averages each kind of bond's median. The formation energy is from the elements' crystals and molecules, whose runs had their own cutoff and k-meshes, with no correction. The electrons' responses are plain r²SCAN's. The spectrum is of independent electrons on a finer mesh, with the empty bands raised by HSE06's shift. Tauc's line is fitted where α is 30,000 to 200,000 per cm, and no gap is given where it ends well below the cells' lowest transitions. The index is at 633 nm, from ε∞ in a finite field, with that spectrum's dispersion.", "check_against_measurements": {"summary": "Against measurements on dense films and bulk glasses of oxides and oxynitrides, this method's mean error, and its root-mean-square error in a change, were: density 1% low and 5% (45 cases); Young's modulus 18% low and 21% (29 cases); index 1% high and 3% (34 cases); dielectric constant κ 3% low and 37% (76 cases); Tauc gap 13% low and 23% (31 cases, and 1 with no value). Over amorphous materials of all sorts, they were 1% high and 2% for 50 bond lengths, and 1% high and 13% for 53 coordination numbers. No formation energy or thermal conductivity was compared.", "properties": {"density": {"bar": "met", "least_change_taken_as_resolved": "12%"}, "Young's modulus": {"bar": "missed, with an error in a change of 21% (23% among films), against a bar of 11% and 64% for predicting no change", "least_change_taken_as_resolved": "26%"}, "refractive index": {"bar": "missed, with an error in a change of 4.1% among films, against a bar of 3.5% and 19% for predicting no change", "least_change_taken_as_resolved": "7%"}, "dielectric constant κ": {"bar": "missed, with an error in a change of 37% (45% among films), against a bar of 15% and 90% for predicting no change", "least_change_taken_as_resolved": "57%"}, "Tauc gap": {"bar": "missed, with an error in a change of 23%, against a bar of 9% and 39% for predicting no change", "least_change_taken_as_resolved": "26%"}, "mean bond length": {"bar": "missed, with an error in a change of 2.7% among films, against a bar of 2% and 22% for predicting no change", "least_change_taken_as_resolved": "4%"}, "mean coordination number": {"bar": "missed, with an error in a change of 13% (15% among films), against a bar of 10% and 69% for predicting no change", "least_change_taken_as_resolved": "17%"}}}, "known_limit": "In the comparison with measurements, five of nine films with much La or Zr had a calculated κ of 1.6 to 1.8 times the measured one, though two of LaLuO₃ had a third too little. So a rise in κ that comes from adding either may not be real.", "atoms_in_the_cell": {"Hf": 17, "N": 26, "O": 37, "Zr": 21}, "density_g_per_cm3": 7.681, "youngs_modulus_gpa": 170.861, "mean_coordination": 6.079, "mean_bond_length_angstrom": 2.14, "formation_energy_ev_per_atom": -2.813, "static_dielectric_constant": 28.988, "refractive_index": 2.534, "tauc_gap_ev": 3.302, "bulk_modulus_gpa": 145.162, "shear_modulus_gpa": 65.523, "electronic_dielectric_constant": 5.998, "hse06_gap_between_levels_at_gamma_ev": 3.376, "failures": [], "structure_from_the_learned_potential": {"cubic_cell_side_angstrom": 10.841, "positions_angstrom": {"Hf": [[5.436, 0.148, 3.408], [8.839, 0.219, 2.653], [10.282, 8.431, 3.865], [10.674, 8.179, 8.242], [1.391, 5.219, 2.979], [5.009, 8.78, 6.451], [7.395, 5.895, 0.569], [1.164, 2.632, 0.36], [5.484, 5.988, 7.668], [2.29, 10.458, 9.917], [6.165, 3.341, 5.831], [0.072, 7.654, 0.729], [7.664, 0.227, 5.627], [3.337, 0.801, 6.38], [7.762, 8.64, 8.555], [3.611, 2.835, 3.754], [6.524, 2.991, 2.543]], "N": [[9.395, 6.336, 0.484], [0.679, 6.905, 9.647], [8.655, 10.156, 7.39], [7.31, 1.354, 3.658], [7.068, 10.153, 9.869], [1.478, 8.868, 3.549], [10.434, 3.505, 10.266], [3.384, 4.778, 2.732], [6.884, 7.629, 10.6], [3.709, 7.041, 6.711], [8.967, 7.004, 8.04], [4.546, 4.31, 6.692], [4.187, 5.573, 9.319], [2.081, 3.467, 5.113], [4.594, 7.502, 3.847], [5.808, 8.097, 8.209], [7.111, 1.814, 6.805], [6.272, 9.67, 4.991], [9.944, 4.538, 7.148], [1.999, 6.208, 4.684], [4.431, 10.792, 10.169], [4.676, 1.605, 5.1], [4.806, 1.843, 2.343], [9.623, 8.995, 9.987], [6.306, 6.793, 5.824], [9.707, 9.133, 2.034]], "O": [[7.933, 4.587, 9.922], [1.722, 9.307, 0.69], [4.306, 7.444, 0.782], [8.338, 3.905, 1.919], [3.788, 10.003, 2.569], [7.917, 4.381, 4.802], [0.823, 10.016, 8.298], [6.926, 9.848, 2.278], [3.103, 8.614, 9.226], [0.116, 8.825, 5.98], [6.62, 2.216, 0.641], [1.872, 6.552, 1.423], [3.006, 3.472, 10.725], [9.676, 1.722, 5.563], [7.406, 6.511, 2.572], [3.246, 9.683, 5.862], [5.447, 4.043, 4.024], [8.861, 7.056, 4.708], [0.564, 0.801, 10.405], [1.068, 6.897, 7.08], [0.807, 3.369, 2.18], [9.234, 10.164, 4.554], [2.554, 1.031, 0.763], [1.898, 4.639, 8.042], [5.726, 4.708, 1.145], [2.865, 1.64, 8.14], [10.731, 0.884, 2.847], [5.22, 2.521, 9.272], [10.597, 6.626, 2.833], [10.619, 4.409, 4.316], [8.208, 1.809, 9.143], [1.369, 0.812, 5.637], [7.078, 4.603, 7.341], [5.035, 10.697, 7.368], [8.958, 0.796, 0.683], [2.256, 1.423, 3.351], [10.445, 1.422, 7.972]], "Zr": [[2.038, 8.049, 5.595], [2.576, 6.691, 8.603], [4.494, 1.763, 0.288], [8.402, 5.855, 6.403], [1.624, 10.634, 2.345], [9.657, 0.221, 9.53], [0.548, 2.326, 4.259], [3.23, 8.046, 2.433], [8.012, 9.083, 0.613], [9.958, 5.372, 9.49], [0.995, 4.898, 6.212], [3.604, 3.578, 8.417], [8.981, 5.313, 3.304], [9.03, 2.691, 7.357], [10.614, 10.836, 6.486], [8.504, 2.871, 0.037], [4.1, 5.729, 4.828], [5.077, 8.771, 10.075], [6.658, 7.76, 4.083], [3.912, 5.35, 0.759], [6.25, 0.851, 8.691]]}}, "structure_relaxed_by_dft": {"cubic_cell_side_angstrom": 10.849, "positions_angstrom": {"Hf": [[5.431, 0.149, 3.409], [8.821, 0.216, 2.648], [10.27, 8.437, 3.873], [10.696, 8.178, 8.248], [1.38, 5.254, 2.987], [5.028, 8.772, 6.456], [7.408, 5.887, 0.564], [1.168, 2.644, 0.384], [5.53, 5.966, 7.688], [2.317, 10.503, 9.904], [6.162, 3.314, 5.834], [0.08, 7.66, 0.74], [7.67, 0.215, 5.622], [3.343, 0.763, 6.411], [7.793, 8.665, 8.538], [3.589, 2.832, 3.771], [6.533, 3.019, 2.571]], "N": [[9.421, 6.326, 0.47], [0.687, 6.909, 9.657], [8.658, 10.164, 7.365], [7.316, 1.376, 3.682], [7.005, 10.143, 9.883], [1.469, 8.872, 3.547], [10.433, 3.484, 10.287], [3.369, 4.772, 2.735], [6.886, 7.63, 10.619], [3.725, 7.034, 6.726], [8.973, 7.015, 8.033], [4.551, 4.296, 6.711], [4.201, 5.566, 9.329], [2.069, 3.443, 5.136], [4.596, 7.501, 3.818], [5.845, 8.07, 8.21], [7.122, 1.804, 6.816], [6.288, 9.665, 4.984], [9.958, 4.547, 7.16], [2.011, 6.202, 4.707], [4.432, 10.821, 10.197], [4.668, 1.592, 5.128], [4.821, 1.846, 2.368], [9.618, 9.017, 9.975], [6.295, 6.775, 5.812], [9.694, 9.143, 2.041]], "O": [[7.948, 4.579, 9.919], [1.72, 9.331, 0.672], [4.301, 7.456, 0.765], [8.343, 3.914, 1.908], [3.772, 10.036, 2.579], [7.898, 4.371, 4.773], [0.797, 10.038, 8.304], [6.929, 9.898, 2.268], [3.11, 8.662, 9.194], [0.105, 8.817, 5.979], [6.623, 2.211, 0.659], [1.878, 6.579, 1.44], [2.994, 3.493, 10.735], [9.698, 1.743, 5.573], [7.434, 6.511, 2.564], [3.267, 9.667, 5.862], [5.418, 4.032, 4.043], [8.869, 7.053, 4.719], [0.583, 0.81, 10.426], [1.094, 6.917, 7.096], [0.795, 3.405, 2.197], [9.258, 10.196, 4.547], [2.555, 1.048, 0.77], [1.897, 4.639, 8.065], [5.734, 4.716, 1.161], [2.862, 1.588, 8.197], [10.715, 0.91, 2.815], [5.223, 2.53, 9.283], [10.593, 6.648, 2.82], [10.625, 4.446, 4.335], [8.217, 1.783, 9.152], [1.385, 0.782, 5.629], [7.102, 4.591, 7.32], [5.057, 10.683, 7.376], [8.963, 0.782, 0.672], [2.228, 1.441, 3.335], [10.462, 1.436, 7.973]], "Zr": [[2.03, 8.065, 5.593], [2.599, 6.707, 8.617], [4.495, 1.777, 0.307], [8.437, 5.845, 6.404], [1.591, 10.652, 2.334], [9.715, 0.24, 9.548], [0.531, 2.33, 4.264], [3.23, 8.092, 2.407], [7.996, 9.1, 0.599], [9.977, 5.358, 9.511], [1.017, 4.9, 6.23], [3.596, 3.578, 8.437], [8.992, 5.309, 3.306], [9.027, 2.696, 7.369], [10.632, 0.0, 6.487], [8.49, 2.851, 0.044], [4.123, 5.744, 4.827], [5.097, 8.78, 10.057], [6.66, 7.75, 4.075], [3.919, 5.365, 0.775], [6.256, 0.868, 8.705]]}}, "run_times": ["melt and quench on the learned potential PET-MAD-S 1.6 (with VASP's single points, to correct its pressure), 6 runs (98 to 101 atoms): 4,349 to 7,399 s each on 4 vCPUs (AMD EPYC, Intel Xeon).", "r²SCAN+rVV10 relaxation in VASP, 6 runs (98 to 101 atoms): 391 to 1,294 s each on 16 vCPUs (AMD EPYC, Intel Xeon).", "r²SCAN response to a field in VASP, 4 runs (98 to 101 atoms): 1,482 to 2,992 s each on 16 vCPUs (AMD EPYC, Intel Xeon).", "r²SCAN+rVV10 force constants in VASP, 4 runs (98 to 101 atoms): 663 to 1,148 s each on 16 vCPUs (AMD EPYC, Intel Xeon).", "r²SCAN+rVV10 elastic constants in VASP, 6 runs (98 to 101 atoms): 786 to 1,350 s each on 16 vCPUs (AMD EPYC, Intel Xeon).", "HSE06 levels in VASP, 4 runs (98 to 101 atoms): 282 to 394 s each on 16 vCPUs (AMD EPYC).", "r²SCAN optical spectrum in VASP, 4 runs (98 to 101 atoms): 513 to 799 s each on 16 vCPUs (AMD EPYC, Intel Xeon)."]}